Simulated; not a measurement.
{"formula": "Ca2AgAu4Al3", "space_group": "P-4m2", "property": "orbital make-up of the electronic states", "method": {"name": "r²SCAN, with Löwdin's projections of the states", "program": "our DFT code", "known_error": "In our tests on 61 crystals, our DFT code and VASP agreed within 0.05 eV on a centre and 1 point on a share nine times in ten, but another choice of orbitals often changes a share by 10 to 60% of itself, and typically moves a centre by 0.1 eV, or by 0.3 for an early metal's d and 0.7 for a metal's p."}, "notes": ["Our DFT code projects the states on free atoms' orbitals, made orthogonal by Löwdin's method, and our own script averages over energy, so counts and shares are approximate.", "A shell's centre is the mean energy of the middle 80% of its filled states, over all its element's atoms, and its marks are the means around their 10% and 90% points. Its count includes its share of the bonds, so a formally empty shell has one too.", "Energies are from the Fermi level, and states are counted down to −12 eV, or −17 for Al 3p. A shell may have gaps between its marks, so its centre is a mean and needn't be a level. Weight in a distant band can pull a mark far out, and the centre too.", "Densities of states are of both spins, and are converged to about 5%, except beside narrow peaks and in dips. Those at the Fermi level are averaged over about 0.1 eV, so beside a steep edge they take in its tail.", "The rest of the states lies in shells that aren't named, such as most elements' outer s, or in no orbital, as between the atoms. Most metals' empty p shells aren't projected on, so their neighbours' counts and shares take in part of that weight.", "The empty d shell of Ca is projected on for the shares, and not for the counts.", "The d shell of Ca is wide enough to take in part of the neighbours' states, so its weight at the Fermi level can be too high.", "These states are calculated without spin–orbit coupling, which would split Au 5d."], "structure": {"cell": {"a": 4.367, "c": 10.82}, "sites": [["Ca", "2g", 0, 0.5, 0.2516], ["Ag", "1a", 0, 0, 0], ["Au", "1c", 0.5, 0.5, 0.5], ["Au", "1d", 0, 0, 0.5], ["Au", "2g", 0, 0.5, 0.8512], ["Al", "1b", 0.5, 0.5, 0], ["Al", "2g", 0, 0.5, 0.6232]], "relaxed_in": "r²SCAN", "starting_structure": "a calculated one from the Alexandria database"}, "values": {"filled_shells": {"Ag 4d": {"electrons_per_atom": 9.8, "centre_eV": -4.89, "lower_mark_eV": -6.1, "upper_mark_eV": -3.5}, "Au 5d": {"electrons_per_atom": 9.7, "centre_eV": -5.31, "lower_mark_eV": -6.5, "upper_mark_eV": -3.8}, "Al 3p": {"electrons_per_atom": 2.6, "centre_eV": -3.15, "lower_mark_eV": -6.6, "upper_mark_eV": -0.4}}, "states_at_the_fermi_level_per_eV_per_atom": 0.41, "mean_states_per_eV_per_atom_in_ranges_from_the_fermi_level": {"−1.5 to 0 eV": 0.38, "−0.3 to 0 eV": 0.4, "0 to 0.3 eV": 0.41, "0 to 1.5 eV": 0.4}, "shares_at_the_fermi_level_percent": {"Al 3p": 45, "Ca 3d": 19, "Au 5d": 9, "Ag 4d": 1, "the rest": 26}, "states_at_the_fermi_level_per_eV_per_atom_of_its_element": {"Ca 3d": 0.4, "Ag 4d": 0.053, "Au 5d": 0.091, "Al 3p": 0.62}}, "ground_state": {"method": "r²SCAN", "program": "our DFT code", "energy_above_hull_meV_per_atom": 53, "magnetic_order": "none"}, "notes_on_the_results": {"notes": ["Within 1.5 eV of the Fermi level the density of states, per eV and atom and averaged over about 0.1 eV, is highest (0.45) at +0.50 eV. Within 1.5 eV of the Fermi level it is lowest (0.25) at the lower end of that range."]}, "run_times": {"this_property": ["Our DFT code, r²SCAN single point with density of states, 2 runs (10 atoms, 256 k-points, 1,350-point k-mesh for the density of states): 28 to 30 s each on 16 vCPUs.", "Of these, the runs added for the analysis of the shells (methods run: r²SCAN) used 8.0 vCPU-minutes.", "Of these, the runs added for the analysis of the Fermi level (methods run: r²SCAN) used 7.5 vCPU-minutes.", "A calculation may also rest on runs that weren't added for it."]}}